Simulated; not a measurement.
{"formula": "UCoAl", "space_group": "P-62m", "property": "orbital make-up of the electronic states", "method": {"name": "r²SCAN, with Löwdin's projections of the states", "program": "our DFT code", "known_error": "In our tests on 61 crystals, our DFT code and VASP agreed within 0.05 eV on a centre and 1 point on a share nine times in ten, but another choice of orbitals often changes a share by 10 to 60% of itself, and typically moves a centre by 0.1 eV, or by 0.3 for an early metal's d and 0.7 for a metal's p."}, "notes": ["Our DFT code projects the states on free atoms' orbitals, made orthogonal by Löwdin's method, and our own script averages over energy, so counts and shares are approximate.", "A shell's centre is the mean energy of the middle 80% of its filled states, over all its element's atoms, and its marks are the means around their 10% and 90% points. Its count includes its share of the bonds, so a formally empty shell has one too.", "Energies are from the Fermi level, and states are counted down to −12 eV, or −17 for U 6d and Al 3p. A shell may have gaps between its marks, so its centre is a mean and needn't be a level. Weight in a distant band can pull a mark far out, and the centre too.", "In reality the 5f states of U are much changed by spin–orbit coupling and by correlation, which are left out, so their figures are only a rough guide.", "Densities of states are of both spins, and are converged to about 5%, except beside narrow peaks and in dips. Those at the Fermi level are averaged over about 0.1 eV, so beside a steep edge they take in its tail.", "The rest of the states lies in shells that aren't named, such as most elements' outer s, or in no orbital, as between the atoms. Most metals' empty p shells aren't projected on, so their neighbours' counts and shares take in part of that weight.", "The d shell of U is wide enough to take in part of the neighbours' states, so its weight in the filled states and at the Fermi level can be too high.", "The remaining notes are on the crystal's structure and ground state.", "r²SCAN puts the magnetic metals Cr, Fe and Co too low in energy beside many of their compounds, so one that has been made can seem unstable, most of all where that element is among its competing phases.", "A partly filled 5f shell has several states in r²SCAN, and a calculation can end in one that is up to 0.1 eV per atom above the lowest, with another gap and another ranking of the magnetic orders. In our tests, r²SCAN's volumes for metals with moments on uranium ran from 4% too small to 7% too large.", "DFT can miss strong correlation in the 5f bands of uranium, so the real states at the Fermi level may be quite different.", "r²SCAN can give a metal moments that are too large, or that the real one lacks, and can choose the wrong order."], "caution": "The crystal's structure or ground state is in some doubt; see the notes after the results.", "values": {"filled_shells": {"U 6d": {"electrons_per_atom": 3.1, "centre_eV": -2.65, "lower_mark_eV": -5.3, "upper_mark_eV": -0.5}, "U 5f": {"electrons_per_atom": 2.9, "centre_eV": -0.92, "lower_mark_eV": -2.3, "upper_mark_eV": -0.2}, "Co 3d": {"electrons_per_atom": 7.8, "centre_eV": -2.01, "lower_mark_eV": -3.1, "upper_mark_eV": -0.9}, "Al 3p": {"electrons_per_atom": 2.0, "centre_eV": -2.77, "lower_mark_eV": -6.0, "upper_mark_eV": -0.6}}, "states_at_the_fermi_level_per_eV_per_atom": 0.8, "mean_states_per_eV_per_atom_in_ranges_from_the_fermi_level": {"−1.5 to 0 eV": 1.3, "−0.3 to 0 eV": 0.88, "0 to 0.3 eV": 0.74, "0 to 1.5 eV": 1.82}, "shares_at_the_fermi_level_percent": {"U 5f": 52, "U 6d": 19, "Co 3d": 12, "Al 3p": 11, "the rest": 5}, "states_at_the_fermi_level_per_eV_per_atom_of_its_element": {"U 6d": 0.45, "U 5f": 1.26, "Co 3d": 0.3, "Al 3p": 0.27}}, "structure": {"cell": {"a": 6.622, "c": 3.977}, "sites": [["U", "3f", 0.4275, 0, 0], ["Co", "1a", 0, 0, 0], ["Co", "2d", "1/3", "2/3", 0.5], ["Al", "3g", 0.7676, 0, 0.5]], "relaxed_in": "r²SCAN", "starting_structure": "a calculated one from the Materials Project"}, "ground_state": {"method": "r²SCAN", "program": "our DFT code", "energy_above_hull_meV_per_atom": 69, "magnetic_order": "ferrimagnetic"}, "notes_on_the_results": {"notes": ["Within 1.5 eV of the Fermi level the density of states, per eV and atom and averaged over about 0.1 eV, is highest (3.48) at +1.40 eV. Within 1.5 eV of the Fermi level it is lowest (0.64) at +0.15 eV.", "The remaining notes are on the crystal's structure and ground state.", "The ground state's moments on uranium are the spins alone, without the orbital moments that spin–orbit coupling brings. The real moments on uranium, and their order, may be quite different, and in many such metals they vanish."]}, "run_times": {"this_property": ["Our DFT code, r²SCAN single point with density of states (9 atoms, 324 k-points, 2,448-point k-mesh for the density of states, spin-polarised): 1.8 min on 16 vCPUs (AMD EPYC)."]}}